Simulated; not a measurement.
{"formula": "Na2PbPuS4", "space_group": "P2/m", "property": "orbital make-up of the electronic states", "method": {"name": "r²SCAN, with Löwdin's projections of the states", "program": "our DFT code", "known_error": "In our tests on 61 crystals, our DFT code and VASP agreed within 0.05 eV on a centre and 1 point on a share nine times in ten, but another choice of orbitals often changes a share by 10 to 60% of itself, and typically moves a centre by 0.1 eV, or by 0.3 for an early metal's d and 0.7 for a metal's p."}, "notes": ["Our DFT code projects the states on free atoms' orbitals, made orthogonal by Löwdin's method, and our own script averages over energy, so counts and shares are approximate.", "A shell's centre is the mean energy of the middle 80% of its filled states, over all its element's atoms, and its marks are the means around their 10% and 90% points. Its count includes its share of the bonds, so a formally empty shell has one too.", "Energies are from the valence-band top, and states are counted down to −12 eV, or −17 for Pb 6s, Pb 6p, Pu 6d and S 3p. A shell may have gaps between its marks, so its centre is a mean and needn't be a level. Weight in a distant band can pull a mark far out, and the centre too.", "In reality the 5f states of Pu are much changed by spin–orbit coupling and by correlation, which are left out, so their figures are only a rough guide.", "The shares of the highest filled and the lowest empty state are means over any states that are degenerate with them. Those within 0.3 eV can differ, since a flatter band nearby can outweigh that state.", "The rest of the states lies in shells that aren't named, such as most elements' outer s, or in no orbital, as between the atoms. Most metals' empty p shells aren't projected on, so their neighbours' counts and shares take in part of that weight.", "The d shell of Pu is wide enough to take in part of the neighbours' states, so its weight in the filled states can be too high.", "These states are calculated without spin–orbit coupling, which would split Pb 6p.", "The remaining notes are on the crystal's structure and ground state.", "A partly filled 5f shell has several states in r²SCAN, and a calculation can end in one that is up to 0.1 eV per atom above the lowest, with another gap and another ranking of the magnetic orders.", "r²SCAN puts the filled 5f levels of plutonium too high and the empty ones too low, so the real gap may be much wider than r²SCAN's.", "r²SCAN can choose the wrong magnetic order, or give one to a crystal that really has none."], "caution": "The crystal's structure or ground state is in some doubt; see the notes after the results.", "structure": {"cell": {"a": 6.971, "b": 4.098, "c": 7.187, "beta": 109.56}, "sites": [["Na", "1a", 0, 0, 0], ["Na", "1f", 0, 0.5, 0.5], ["Pb", "1e", 0.5, 0.5, 0], ["Pu", "1g", 0.5, 0, 0.5], ["S", "2m", 0.266, 0, 0.7272], ["S", "2n", 0.2714, 0.5, 0.2752]], "relaxed_in": "r²SCAN", "starting_structure": "a calculated one from the Alexandria database"}, "values": {"filled_shells": {"Pb 6s": {"electrons_per_atom": 1.9, "centre_eV": -6.42, "lower_mark_eV": -9.3, "upper_mark_eV": -0.6}, "Pb 6p": {"electrons_per_atom": 1.5, "centre_eV": null, "lower_mark_eV": null, "upper_mark_eV": -1.9}, "Pu 6d": {"electrons_per_atom": 2.3, "centre_eV": null, "lower_mark_eV": null, "upper_mark_eV": -1.5}, "Pu 5f": {"electrons_per_atom": 5.1, "centre_eV": -1.58, "lower_mark_eV": -2.5, "upper_mark_eV": -0.6}, "S 3p": {"electrons_per_atom": 4.7, "centre_eV": -2.24, "lower_mark_eV": -3.5, "upper_mark_eV": -1.0}}, "shares_within_0.3_eV_of_the_valence_band_top_percent": {"S 3p": 57, "Pu 5f": 20, "Pb 6s": 16, "Pu 6d": 3, "Pb 6p": 1, "the rest": 2}, "shares_within_0.3_eV_of_the_conduction_band_bottom_percent": {"Pu 5f": 79, "S 3p": 17, "Pu 6d": 1, "Pb 6s": 1, "the rest": 2}, "shares_of_the_highest_filled_state_percent": {"S 3p": 58, "Pu 5f": 24, "Pb 6s": 15, "the rest": 3}, "shares_of_the_lowest_empty_state_percent": {"Pu 5f": 91, "S 3p": 6, "the rest": 2}}, "ground_state": {"method": "r²SCAN", "program": "our DFT code", "energy_above_hull_meV_per_atom": 20, "magnetic_order": "antiferromagnetic"}, "notes_on_the_results": {"notes": ["Part of Pb 6p lies far down, among the s bands, which pull its lower mark down to −12.0 eV, and can pull its centre too, which comes out at −4.09 eV, so neither is given as a value.", "Part of Pu 6d lies far down, among the s bands, which pull its lower mark down to −12.2 eV, and can pull its centre too, which comes out at −4.86 eV, so neither is given as a value.", "The remaining notes are on the crystal's structure and ground state.", "The ground state's moments on plutonium are the spins alone, without the orbital moments that spin–orbit coupling brings. The real moments on plutonium, and their order, may be quite different, or they may vanish."]}, "run_times": {"this_property": ["Our DFT code, r²SCAN single point with density of states (16 atoms, 105 k-points, 448-point k-mesh for the density of states, spin-polarised): 67 s on 16 vCPUs (Intel Xeon)."]}}